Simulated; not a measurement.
{"property": "adsorption energy", "adsorbate": "RuCpEt(CO)2", "adsorbate_name": "dicarbonyl(cyclopentadienyl)(ethyl)ruthenium", "adsorbate_formula": "C9H10O2Ru", "surface": "TiN(111), with a full layer of O in the places of the next N, and H on one O in three", "series": ["Adsorption of compounds of Ru on TiN(111), with a full layer of O in the places of the next N, and H on one O in three, changing the ligands", "Adsorption of RuCpEt(CO)2 on the metals, nitrides and oxides that meet in selective deposition, changing the surface", "Adsorption of RuCpEt(CO)2 on TiN(111), changing how the surface is ended"], "definition": "The energy of the slab with one adsorbate, less those of the relaxed clean slab and the free adsorbate, so that a negative one means binding. It has no zero-point, thermal or spin–orbit term.", "method": "Plane-wave PAW DFT, with a dipole correction and Gaussian smearing of 0.2 eV, extrapolated to none. r²SCAN+rVV10 relaxed the slabs at a cutoff of 570 eV with a shifted 2×2 mesh, and their energies are single points with a shifted 3×3 mesh. rev-vdW-DF2 and vdW-DF2 each relaxed the lowest structure and its references again, with no search of its own (so a looser form may be lower in it) and with the slab scaled to its own lattice, at 510 eV (570 for vdW-DF2). The free adsorbate is in a box, at Γ with 0.01 eV of smearing, relaxed from a conformer that the learned potential OrbMol chose. The DFT code's cutoffs are the middle of a smooth edge, and its single points have its search for lower electronic states. The slab's runs have no spin, and that with the adsorbate was tested for a magnetic state.", "slab": "The slab was cut from the bulk crystal, with 7 atomic layers, of which 4 are Ti. The lowest 3 are held at the bulk's places. A held layer of O covers its back. Its cell has 48 Ti, 36 N, 24 O and 4 H, and one adsorbate on one side, which is 1.08 per nm².", "search": "The learned potential PET-MAD with D3 and another learned potential proposed poses from 240 starts and 48 further moves. DFT took a few steps in 14 trials, and went on to relax 4. The search was for the whole molecule, and didn't look for its reactions, whose products may lie much lower. A further search with PET-MAD, from 80 more starts, let the molecule's ligands slip on its metal, and DFT's trials include its best whole poses. Starts were put in contact, so a barrier may lie between the gas and a structure here.", "known_errors": "This sort of face wasn't checked against measurements. On others r²SCAN+rVV10 mostly bound small adsorbates too strongly, with mean errors of 23% for atoms, radicals and CO on bare metals, 31% for other molecules there and 41% on bare conducting compounds. Against the RPA on its own structures, on Cu, Ru, Mo and TiN, r²SCAN+rVV10 bound molecules more strongly by 0.42 eV on average (44%, in 38 cases), and atoms and radicals by 0.45 eV (12%, in 17). rev-vdW-DF2 did so by 21% and 13%. In 70 random cases, two searches that were at least as thorough as this one differed by over 0.05 eV in five (by up to 1.2 eV, or about 50%), and in a sixth only one of them found a minimum with the molecule whole. So a lower structure is missed in a few per cent or more. In 25 cases, 1.3 to 2 times the area moved the energy by 0.02 eV on average (1%), and 0.19 at most. On ten metallic faces two more held layers moved CO's and O's energies by 0.06 eV on average (2%), and by 0.13 at most.", "notes": ["The full, ordered layer is an idealised ending."], "adsorption_energy_eV": {"r²SCAN+rVV10": -0.97, "rev-vdW-DF2": -0.81, "vdW-DF2": -0.78}, "agreement": "The 3 functionals agree on the sign. They span 0.19 eV, or 20% of r²SCAN+rVV10's value.", "log10_of_the_desorption_rate_per_s": {"about": "Only an estimate, which takes the binding energy for the barrier. Its prefactor of 1e16 per second is assumed, and could be off by two or three powers of ten. Each 0.1 eV of error in the energy is about another, and r²SCAN+rVV10 mostly binds too strongly, so the true rate is probably higher, and may lie outside the range. A reaction may come first.", "150 °C": {"r²SCAN+rVV10": 4, "range_over_the_functionals": [4, 7]}, "300 °C": {"r²SCAN+rVV10": 7, "range_over_the_functionals": [7, 9]}}, "in_r²SCAN+rVV10": {"geometry": {"about": "A bond here is a distance within 0.4 Å of the sum of two covalent radii, or 0.3 Å with H.", "binding": "No atom of it is within bonding distance of the surface. It accepts 2 hydrogen bonds.", "hydrogen_bonds_ang": [{"surface O–H···O": 2.19}, {"surface O–H···O": 2.2}], "height_of_its_lowest_O_over_the_outermost_O_ang": 2.57, "its_most_changed_bonds_free_and_adsorbed_ang": {"Ru–C": [[2.294, 2.313], [2.29, 2.308], [2.298, 2.287], [2.154, 2.165]]}, "largest_move_in_the_slab_but_for_H_ang": {"O": 0.04}, "shortest_distance_to_its_periodic_images_ang": 5.05}, "parts_of_the_energy_eV": {"straining_the_slab": 0.04, "straining_the_adsorbate": 0.04, "between_its_periodic_images_without_the_slab": -0.03, "joining_the_two_in_those_shapes": -1.02}, "rVV10's_term_within_the_whole_eV": -0.55, "bader_charges_e": {"net_on_the_adsorbate's_atoms": 0.04, "at_its_closest_bonds_before_and_after": {"surface H (which had bonds to 1 O)": [0.61, 0.63], "adsorbate O (which had bonds to 1 C)": [-1.2, -1.21]}}, "dipole_of_the_free_adsorbate_debye": 3.34, "work_function_clean_and_covered_eV": [3.53, 3.06], "other_relaxed_structures": [{"binding": "No atom of it is within bonding distance of the surface. It accepts 1 hydrogen bond.", "energy_from_the_same_zero_eV": -0.94}, {"binding": "No atom of it is within bonding distance of the surface. It accepts 1 hydrogen bond.", "energy_from_the_same_zero_eV": -0.9}], "structure": {"about": "In Å, from the slab's nearest atom, with z along the outward normal.", "cell_ang": [[10.347, 0.0, 0.0], [-5.174, 8.961, 0.0], [0.0, 0.0, 31.0]], "adsorbate": ["Ru 2.55 -3.43 2.49", "C 3.67 -5.28 3.23", "C 3.27 -5.54 1.88", "C 1.85 -5.54 1.84", "C 1.37 -5.27 3.16", "C 2.49 -5.14 4.01", "H 4.68 -5.24 3.60", "H 3.93 -5.72 1.05", "H 1.24 -5.72 0.96", "H 0.33 -5.22 3.46", "H 2.46 -4.92 5.07", "C 3.86 -2.17 5.02", "C 2.57 -2.12 4.22", "H 3.79 -1.53 5.90", "H 4.71 -1.83 4.43", "H 4.09 -3.18 5.36", "H 2.37 -1.09 3.91", "H 1.71 -2.44 4.82", "C 3.84 -2.27 1.85", "O 4.62 -1.48 1.54", "C 1.26 -2.26 1.86", "O 0.48 -1.48 1.55"], "nearest_atoms_of_the_slab": ["H 0.00 0.00 0.00", "H 5.13 0.01 0.00", "H 2.56 -4.17 -0.02", "O -0.01 -5.84 -1.06", "O 5.15 -5.84 -1.06", "O 2.57 -4.33 -0.98", "O 2.57 -7.33 -1.06", "O 5.15 -2.86 -1.08", "O -0.02 -2.86 -1.08", "O -0.02 0.12 -0.96", "O 5.16 0.12 -0.96", "Ti 3.47 -5.91 -2.09", "O 2.57 -1.37 -1.07", "Ti 0.77 -4.35 -2.10", "Ti 0.89 -7.27 -2.08", "Ti 0.89 -1.43 -2.10"]}}, "as_the_other_functionals_relaxed_it": {"rev-vdW-DF2": {"lattice_longer_by_percent": 0.1, "distance_from_its_Ru_to_H_ang": 2.66}, "vdW-DF2": {"lattice_longer_by_percent": 2.5, "binding": "No atom of it is within bonding distance of the surface. It accepts 1 hydrogen bond.", "distance_from_its_Ru_to_H_ang": 2.85}}, "orbital_levels_from_the_vacuum_eV": {"about": "An empty level within 1.2 eV of the vacuum is left out.", "r²SCAN+rVV10": {"free_adsorbate": {"highest_filled": -5.7, "lowest_empty": -1.58}}}, "runs_below": "They are those on the slab with its adsorbate, and any that ran out of memory. The references' had like inputs, and are left out with their warnings. The first steps were stopped after six on purpose, which the DFT code can call a failure.", "run_times": ["relaxations with a learned potential, and not DFT (134 atoms): 59 s on one shared H100.", "search for poses with the learned potential PET-MAD-S 1.6.0 and D3, 2 runs (134 atoms): 1,377 to 1,557 s each on 16 vCPUs (AMD EPYC).", "r²SCAN+rVV10 first steps from several poses in the DFT code, 4 runs (134 atoms): 568 to 1,247 s each on 8 vCPUs (AMD EPYC, Intel Xeon).", "r²SCAN+rVV10 relaxation, 6 runs (134 atoms): 481 to 2,023 s each on 8 vCPUs (AMD EPYC, Intel Xeon).", "r²SCAN+rVV10 single point (134 atoms): 1,518 s on 16 vCPUs (AMD EPYC).", "r²SCAN+rVV10 single point, 2 runs (134 atoms): 763 to 884 s each on 8 vCPUs (AMD EPYC).", "run in the DFT code that needed more memory: 444 s on 8 vCPUs (AMD EPYC).", "rev-vdW-DF2 relaxation (134 atoms): 464 s on 8 vCPUs (AMD EPYC).", "rev-vdW-DF2 single point (134 atoms): 159 s on 8 vCPUs (AMD EPYC).", "vdW-DF2 relaxation (134 atoms): 694 s on 8 vCPUs (AMD EPYC).", "vdW-DF2 single point (134 atoms): 105 s on 16 vCPUs (AMD EPYC)."]}